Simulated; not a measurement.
{"formula": "La2MgAg3In4", "space_group": "P-4m2", "property": "optical response and colour of a metal", "method": {"name": "r²SCAN", "program": "dft", "known_error": "In our tests on 21 metals, its reflectance near 633 nm missed the measured one by 4 percentage points in the median, but by 19 to 28 in copper, TiN and AuAl₂, and in an earlier test by 38 in VN."}, "notes": ["The spectrum is that of independent particles, without local fields or spin–orbit coupling. The free electrons' damping isn't calculated, but taken as 0.1 eV. The transitions between bands are smeared by 0.1 eV, and their lifetimes, which would smooth peaks and dips, are left out.", "A reflectance is a flat surface's at normal incidence, and the colour is that of its mirror reflection in daylight. They and ε are means over polarisations. The film is free-standing and has that mean ε, and the sunlight is AM1.5G. The sphere is far smaller than the wavelength, and a value for a range is a mean over photon energy. The dip is the lowest clear local minimum from 390 to 750 nm, and its place is only rough.", "r²SCAN puts the filled d bands of Ag too high, so any transitions from them begin too low, in a true metal by some tenths of an eV. r²SCAN misplaces the f levels of La, so the transitions from or to them are unreliable.", "The lowest plasmon is taken as the first energy at which ε₁ rises through zero with an ε₂ under 2, or under 5 if that zero is sharp. The strongest peak of energy loss can lie far higher. Over 8 eV ε₁ often grazes zero, so the plasmon can be many eV wide, and another zero could have counted. Its energy hasn't been tested against measurement."], "values": {"unscreened_plasma_energy_of_free_electrons_eV": 4.42, "least_unscreened_plasma_energy_over_polarisations_eV": 3.69, "polarisation_of_plasmon_and_onset": "across c", "lowest_plasmon_eV": 11.08, "interband_onset_eV": null, "reflectance_percent": {"450 nm": 47, "550 nm": 48, "633 nm": 55, "650 nm": 55}, "permittivity_at_633_nm": {"ε1": -4.4, "ε2": 14}, "dip_in_reflectance": {"wavelength_nm": 410, "reflectance_percent": 45}, "interband_ε2": {"0.5 eV": 53, "0.75 eV": 37, "1 eV": 24, "1.25 eV": 18, "1.5 eV": 20, "2 eV": 13, "3 eV": 11, "5 eV": 5.2}, "plasmonic_quality_−ε1/ε2_at_633_nm": 0.32, "colour_CIELAB": {"L*": 76, "a*": 3, "b*": 3, "C*": 4}, "sunlight_absorbed_by_an_opaque_piece_percent": 41, "daylight_through_a_10_nm_film_percent": 34, "width_of_hyperbolic_range_eV": 0.0, "absorption_of_a_small_sphere_in_water_um2_per_um3": {"400 to 700 nm": 20, "700 to 1350 nm": 6.8}, "mean_interband_ε2_from_800_to_2500_nm": 28}, "structure": {"cell": {"a": 4.555, "c": 11.977}, "sites": [["La", "2g", 0, 0.5, 0.2543], ["Mg", "1a", 0, 0, 0], ["Ag", "1b", 0.5, 0.5, 0], ["Ag", "2g", 0, 0.5, 0.636], ["In", "1c", 0.5, 0.5, 0.5], ["In", "1d", 0, 0, 0.5], ["In", "2g", 0, 0.5, 0.8591]], "relaxed_in": "r²SCAN", "starting_structure": "a calculated one from the Alexandria database"}, "ground_state": {"method": "r²SCAN", "program": "dft", "energy_above_hull_meV_per_atom": 46, "magnetic_order": "none"}, "notes_on_the_results": {"notes": ["The free electrons' plasma energy is 4.42 eV (4.7 across c and 3.7 along c). The plasmon is given for light polarised across c, where the crystal conducts best. That polarisation's ε₁ first rises through zero at 2.98 eV, but with an ε₂ of 11 that is too damped to count as a plasmon. The lowest zero that is sharp, or has little loss, is the plasmon at 11.08 eV.", "For light polarised across c, the ε₂ of the transitions between bands is already over 1 at 0.3 eV, the lowest energy that is looked at, so no onset is given. A clear window, in which it stays under 1 just above the plasmon, is looked for only where the plasmon lies under 5 eV.", "At 633 nm, depending on the polarisation, it reflects 58% across c and 48% along c, a contrast of 10 points.", "The absorption of a small sphere of it in water has no strong, clear peak between 0.5 and 5 eV, but rises to 100 μm² per μm³ by 5 eV. The sphere's plasmon needs ε₁ near −3.5 and a small ε₂.", "From 2.07 eV to 2.48 eV, ε₁ is negative for one polarisation and positive for another, and that is the widest of several such stretches. But to count as hyperbolic it has to be larger in size than ε₂ in both, and no such range is 0.05 eV wide. Within that stretch it comes nearest at 2.24 eV, where ε is −2.9 + 12i across c and 1.7 + 13i along c."]}, "run_times": {"this_property": ["r²SCAN single point with independent-particle optics (10 atoms, 256 k-points, 128-point k-mesh for the optics, 166 bands, k·p interpolation between the k-points): 2.1 min on 4 vCPUs (AMD EPYC)."]}}